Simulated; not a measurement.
{"formula": "MnNb3S6", "space_group": "P6_322", "property": "band gap", "method": {"name": "HSE06, without phonons or spin–orbit coupling", "program": "dft", "known_error": "In our tests HSE06 left no gap in two magnets that are measured to have one of about 1 eV or more."}, "notes": ["The calculation keeps the crystal's symmetry, so it could miss a gap that needs orbitals or charges to order, or atoms to pair.", "The remaining notes are on the crystal's structure and ground state.", "Without a U, r²SCAN can turn an insulating sulfide or selenide with moments into a metal, as r²SCAN did GaV₄S₈ in our tests, though most such metals had no gap in HSE06 either.", "r²SCAN can give a metal moments that are too large, or that the real one lacks, and can choose the wrong order."], "values": {"band_gap_eV": 0.0}, "measured": ["Measured: band gap 0 eV (metallic, no gap)."], "structure": {"cell": {"a": 5.822, "c": 12.567}, "sites": [["Mn", "2c", "1/3", "2/3", 0.25], ["Nb", "2a", 0, 0, 0], ["Nb", "4f", "1/3", "2/3", 0.5014], ["S", "12i", 0.0015, 0.3325, 0.6239]], "relaxed_in": "r²SCAN", "starting_structure": "a calculated one from the Materials Project"}, "ground_state": {"method": "r²SCAN", "program": "dft", "energy_above_hull_meV_per_atom": 0, "band_gap_eV": 0.0, "magnetic_order": "ferromagnetic"}, "notes_on_the_results": {"notes": ["Neither spin has a gap at the Fermi level in HSE06."]}, "run_times": {"this_property": ["HSE06 single point with band energies (20 atoms, 75 k-points, bands at 5 k-points, spin-polarised): 7.2 min on 16 vCPUs (AMD EPYC).", "HSE06 single point with band energies (20 atoms, 75 k-points, bands at 5 k-points, spin-polarised): 4.5 min on 32 vCPUs (AMD EPYC).", "PBEsol+U single point, 2 runs (20 atoms, 18 k-points, spin-polarised): 35 to 36 s each on 4 vCPUs (AMD EPYC).", "PBEsol+U search for the lowest filling of the orbitals (20 atoms, 18 k-points, spin-polarised, light settings): 6.3 min on 4 vCPUs (AMD EPYC).", "Together these used 4.9 vCPU-hours."]}}